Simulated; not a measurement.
{"formula": "KGa2Cl7", "space_group": "Pna2_1", "property": "relaxed structure and formation energy", "method": {"name": "r²SCAN+rVV10", "program": "dft"}, "notes": ["A learned potential took the relaxation's first steps, and DFT finished it. No distortion of lower symmetry was looked for, except any that an order of spins or orbitals brings, so the crystal may be unstable against one.", "The hull is built from a list of measured and predicted phases of these elements, in the same method. Most of those were relaxed by a learned potential and then loosely by DFT, which in a few left the potential's cell as it was.", "A label such as Ga1 counts that element's sites, in the structure's order.", "The formation energy is relative to bcc K, α-Ga and Cl₂ molecules.", "The gap of a halide in r²SCAN+rVV10 is typically 25 to 35% too narrow, by our tests."], "caution": "Some of these results are doubtful; see the notes after them.", "values": {"formation_energy_eV_per_atom": -1.628, "energy_above_hull_meV_per_atom": 0, "cohesive_energy_eV_per_atom": 3.24, "band_gap_eV": 4.9, "gap_is_direct": true, "least_direct_gap_eV": 4.9, "density_g_per_cm3": 2.62, "volume_Å3_per_atom": 27.0, "magnetic_order": "none", "dimensions_of_bonding": 3, "is_polar": true, "nearest_neighbours_Å": {"Ga–Cl": 2.15, "K–Cl": 3.17}, "neighbours": {"K": "10 Cl at 3.17 to 3.78 Å", "Ga1 and Ga2": "4 Cl at 2.15 to 2.32 Å [GaCl₄ tetrahedron, angles 100 to 116°]", "Cl1, Cl2 and Cl4": "1 Ga at 2.16 to 2.17 Å and 2 K at 3.21 to 3.78 Å", "Cl3, Cl5 and Cl6": "1 Ga at 2.15 Å and 1 K at 3.17 to 3.21 Å", "Cl7": "2 Ga at 2.30 and 2.32 Å (107° apart) and 1 K at 3.58 Å"}, "shortest_distances_of_other_pairs_Å": {"Ga–Ga": 3.72, "K–Ga": 3.97}, "lowest_mixture_of_other_formulas": [{"formula": "KGaCl4", "space_group": "P2_1/c", "share_of_atoms": 0.6, "formation_energy_eV_per_atom": -1.789, "structure_is_from": "the Materials Project"}, {"formula": "GaCl3", "space_group": "P2_1/c", "share_of_atoms": 0.4, "formation_energy_eV_per_atom": -1.366, "structure_is_by_analogy": true}], "energy_above_that_mixture_meV_per_atom": -8}, "measured": ["Measured: volume 28.30 Å³/atom (diffraction)."], "structure": {"cell": {"a": 11.636, "b": 8.72, "c": 10.643}, "sites": [["K", "4a", 0.1151, 0.1197, 0], ["Ga", "4a", 0.1114, 0.6196, 0.1395], ["Ga", "4a", 0.1748, 0.0719, 0.3828], ["Cl", "4a", 0.0054, 0.8102, 0.1979], ["Cl", "4a", 0.0102, 0.1683, 0.3335], ["Cl", "4a", 0.0261, 0.4628, 0.0145], ["Cl", "4a", 0.1604, 0.8665, 0.4968], ["Cl", "4a", 0.2084, 0.5103, 0.2863], ["Cl", "4a", 0.2091, 0.5537, 0.7264], ["Cl", "4a", 0.2462, 0.7488, 0.0184]], "relaxed_in": "r²SCAN+rVV10", "before_relaxation": {"source": "a calculated one from the Open Quantum Materials Database", "space_group": "Pna2_1", "cell": {"a": 12.021, "b": 9.083, "c": 10.663}, "sites": [["K", "4a", 0.1079, 0.1313, 0], ["Ga", "4a", 0.1155, 0.6208, 0.1417], ["Ga", "4a", 0.1766, 0.072, 0.3805], ["Cl", "4a", 0.0108, 0.805, 0.1991], ["Cl", "4a", 0.0134, 0.1596, 0.3341], ["Cl", "4a", 0.0303, 0.4685, 0.0182], ["Cl", "4a", 0.1649, 0.872, 0.4951], ["Cl", "4a", 0.2088, 0.5178, 0.2918], ["Cl", "4a", 0.2137, 0.5606, 0.7206], ["Cl", "4a", 0.2473, 0.7438, 0.0185]]}}, "notes_on_the_results": {"notes": ["Through its 4 Cl, each Ga shares a corner with 1 Ga (Ga–Cl–Ga 107°). That count leaves out K.", "The GaCl₃ in the mixture lies 5 meV per atom below a measured form, which is in space group C2/m (COD 8103997).", "Learned potentials relaxed some other structures of this formula and put them higher, and DFT didn't calculate them, so one may still be lower.", "The relaxed crystal is itself among the listed phases.", "No moments survive from a start with parallel spins.", "The band gap is direct, at Γ."], "on_the_method": {"known_error": "On compounds with a large volume per atom in our tests, it missed measured formation enthalpies by 0.06 eV per atom and volumes by 1.7% on average. Its competing phases and elements may have used any of our builds. Put on one zero, their energies agreed within 0.13 meV per atom in nine of ten, but about one magnetic run in fifty ended in another state."}}, "run_times": {"relaxation_and_ground_state": ["The learned potential PET-MAD, first guess at the structure, which DFT may not use (40 atoms): 19 s on 4 vCPUs (AMD EPYC).", "r²SCAN+rVV10 single point, 2 runs (40 atoms): 19 s (12 k-points, spin-polarised) and 31 s (54 k-points) on 16 vCPUs (AMD EPYC).", "r²SCAN+rVV10 relaxation (40 atoms, 12 k-points, 6 steps): 22 s on 16 vCPUs (AMD EPYC).", "r²SCAN+rVV10 single point with band energies, 2 runs (40 atoms, 12 k-points): 13 s (bands at 4 k-points) and 60 s (bands at 46 k-points) on 16 vCPUs (AMD EPYC).", "Together these used 40 vCPU-minutes."]}}